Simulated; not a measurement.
{"formula": "Sr2CeThAs4", "space_group": "P2/m", "property": "relaxed structure and formation energy", "method": {"name": "r²SCAN+rVV10", "program": "our DFT code", "known_error": "On compounds with a large volume per atom in our tests, it missed measured formation enthalpies by 0.06 eV per atom and volumes by 1.7% on average. Its competing phases and elements may have used any of our builds. Put on one zero, their energies agreed within 0.13 meV per atom in nine of ten, but about one magnetic run in fifty ended in another state."}, "notes": ["A learned potential took the relaxation's first steps, and DFT finished it. No distortion of lower symmetry was looked for, except any that an order of spins or orbitals brings, so the crystal may be unstable against one.", "The values with spin–orbit coupling rest on a further run, with no atom moved. All the others leave it out. In our tests on ThN and ThTe, the coupling raised the formation energy by 0.01 eV per atom in our DFT code, but by 0.06 and 0.03 in VASP.", "The hull is built from a list of measured and predicted phases of these elements, in the same method. Most of those were relaxed by a learned potential and then loosely by DFT, which in a few left the potential's cell as it was.", "In our tests the cohesive energies of Th to Cm missed by up to 1 eV per atom.", "A label such as Sr1 counts that element's sites, in the structure's order.", "Our list of phases has no other structure of this formula, so none was compared.", "r²SCAN leaves the 4f electron of trivalent Ce at the Fermi level, which can make an insulator a metal. A partly filled 4f shell has several states in r²SCAN, and a calculation can end in one that is up to 0.1 eV per atom above the lowest.", "Thorium has no stable isotope, so this crystal is radioactive.", "With spin–orbit coupling a gap in r²SCAN+rVV10 is usually too narrow, so it needn't be nearer the real one than the gap without."], "caution": "Some of these results are doubtful; see the notes after them.", "structure": {"cell": {"a": 7.491, "b": 4.327, "c": 7.547, "beta": 109.34}, "sites": [["Sr", "1a", 0, 0, 0], ["Sr", "1e", 0.5, 0.5, 0], ["Ce", "1f", 0, 0.5, 0.5], ["Th", "1g", 0.5, 0, 0.5], ["As", "2m", 0.2374, 0, 0.7226], ["As", "2n", 0.2548, 0.5, 0.2742]], "relaxed_in": "r²SCAN+rVV10", "before_relaxation": {"source": "a calculated one from the Alexandria database", "space_group": "P2/m", "cell": {"a": 7.54, "b": 4.353, "c": 7.592, "beta": 109.34}, "sites": [["Sr", "1a", 0, 0, 0], ["Sr", "1e", 0.5, 0.5, 0], ["Ce", "1f", 0, 0.5, 0.5], ["Th", "1g", 0.5, 0, 0.5], ["As", "2m", 0.2375, 0, 0.7214], ["As", "2n", 0.2556, 0.5, 0.2753]]}}, "values": {"formation_energy_eV_per_atom": -1.562, "energy_above_hull_meV_per_atom": 1, "cohesive_energy_eV_per_atom": 4.92, "band_gap_eV": 0.64, "gap_is_direct": false, "least_direct_gap_eV": 0.69, "density_g_per_cm3": 6.09, "volume_Å3_per_atom": 28.85, "magnetic_order": "none", "formation_energy_with_spin_orbit_eV_per_atom": -1.567, "band_gap_with_spin_orbit_eV": 0.53, "least_direct_gap_with_spin_orbit_eV": 0.58, "dimensions_of_bonding": 3, "is_polar": false, "nearest_neighbours_Å": {"Ce–As": 2.95, "Th–As": 2.98, "Sr–As": 3.16}, "neighbours": {"Sr1": "6 As at 3.16 Å [SrAs₆ octahedron, angles 85 to 95°]", "Sr2": "6 As at 3.19 Å [SrAs₆ octahedron, angles 85 to 95°]", "Ce": "6 As at 2.95 Å [CeAs₆ octahedron, angles 86 to 94°]", "Th": "6 As at 2.98 Å [ThAs₆ octahedron, angles 86 to 94°]", "As1": "2 Ce at 2.95 Å, 1 Th at 2.98 Å and 3 Sr (1 at 3.16 and 2 at 3.19 Å)", "As2": "1 Ce at 2.95 Å, 2 Th at 2.98 Å and 3 Sr (2 at 3.16 and 1 at 3.19 Å)"}, "lowest_mixture_of_other_formulas": [{"formula": "SrCeAs2", "space_group": "R-3m", "share_of_atoms": 0.5, "formation_energy_eV_per_atom": -1.516, "structure_is_from": "Alexandria"}, {"formula": "SrThAs2", "space_group": "R-3m", "share_of_atoms": 0.5, "formation_energy_eV_per_atom": -1.611, "structure_is_from": "Alexandria"}], "energy_above_that_mixture_meV_per_atom": 1}, "notes_on_the_results": {"notes": ["With a gap as narrow as this crystal's, r²SCAN+rVV10 can put the wrong valley lowest, as it does in Ge.", "Through its 6 As, Sr1 shares edges with 6 Sr, 4 Ce and 2 Th, and corners with 6 Th. Through its 6 As, Sr2 shares edges with 6 Sr, 2 Ce and 4 Th, and corners with 6 Ce. Through its 6 As, Ce shares edges with 6 Sr, 2 Ce and 4 Th, and corners with 6 Sr. Through its 6 As, Th shares edges with 6 Sr, 4 Ce and 2 Th, and corners with 6 Sr.", "The formation energy is relative to fcc Sr (ferromagnetic in r²SCAN+rVV10, unlike the real metal; the moments lower that metal by about 8 meV per Sr atom), fcc Ce, fcc Th and grey As.", "No moments survive from a start with parallel spins.", "The band gap is indirect, from Γ to the zone-boundary point k = (0.5, 0, −0.5). The least direct gap lies at Γ. Here k is in the reciprocal axes of the conventional cell.", "At its size, the gap in r²SCAN+rVV10 is typically 20 to 40% too narrow, by our tests, and can be under half the real one.", "Its Ce comes out tetravalent, with no moment, which is doubtful in a compound without N, O, F or Cl: in our tests Ce was trivalent in all 30 such compounds that had a gap and a measured structure, though most of their formulas ask for that. So the real crystal, if it exists, may have moments on Ce, and then a narrower gap or none, whatever the method's usual error."]}, "run_times": {"relaxation_and_ground_state": ["The learned potential PET-MAD, first guess at the structure, which DFT may not use (8 atoms): 9 s on 4 vCPUs (AMD EPYC).", "Our DFT code, r²SCAN+rVV10 single point, 3 runs (8 atoms): from 13 s (54 k-points) to 46 s (168 k-points) on 4 vCPUs (Intel Xeon), summing to 88 s.", "Our DFT code, r²SCAN+rVV10 single point (8 atoms, 256 k-points): 9 s on 16 vCPUs (AMD EPYC).", "Our DFT code, r²SCAN+rVV10 relaxation (8 atoms, 80 k-points, 4 steps): 9 s on 16 vCPUs (AMD EPYC).", "Our DFT code, r²SCAN+rVV10 single point with band energies (8 atoms, 96 k-points, bands at 144 k-points): 18 s on 16 vCPUs (Intel Xeon).", "Our DFT code, r²SCAN+rVV10 single point with band energies (8 atoms, 96 k-points, bands at 20 k-points): 36 s on 4 vCPUs (Intel Xeon).", "Our DFT code, r²SCAN+rVV10+SOC single point with band energies, 2 runs (8 atoms, 54 k-points): 7 s (with a search for the band edges over many further k-points) and 11 s (bands at 13 k-points) on 16 vCPUs (AMD EPYC).", "Together these used 23 vCPU-minutes."]}}